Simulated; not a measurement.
{"formula": "BiCu3S3", "space_group": "P2_12_12_1", "property": "the electronic and static permittivities, Born charges and optical vibrations at Γ", "method": {"name": "the dielectric response, starting from the crystal as relaxed in PBEsol", "program": "our DFT code", "run_in": "PBEsol", "as_run": ["Our DFT code calculated the response to a field and the vibrations at Γ by perturbation theory in PBEsol, for the relaxed crystal. The k-mesh may be coarse for the vibrations. It wasn't refined further, since a small error in their forces would change the static permittivity by under 4%."], "by_quantity": ["birefringence: PBEsol, of the electrons alone, at long wavelengths; in size", "refractive index: PBEsol, of the electrons alone, at long wavelengths"], "in_general": "Perturbation theory gives the electronic permittivity and, except in most magnets, the Born charges. Where it can't take the ground state's functional, another stands in. Harmonic vibrations give the ions' part. Against measurements, r²SCAN's electronic permittivity was typically 5% off (HSE06's 2%), at worst 31% high or 66% low, and the top frequency 3%. Across 120 crystals, r²SCAN's static permittivity was typically 4% off below 20, and 21% above. Our DFT code gives the electrons' response and force constants. A repeat uses VASP. Our own scripts take slopes where runs give only forces or Berry phases, impose symmetry and sum rules, find the modes, and apply Gonze and Lee's formulas."}, "caution": "Some of these results are doubtful; see the notes after them.", "structure": {"cell": {"a": 6.312, "b": 7.452, "c": 10.472}, "sites": [["Bi", "4a", 0.1034, 0.1584, 0.2624], ["Cu", "4a", -0.014, 0.5591, 0.5519], ["Cu", "4a", 0.01, 0.2127, 0.6039], ["Cu", "4a", 0.1137, 0.3885, 0.9234], ["S", "4a", 0.117, 0.8124, 0.4276], ["S", "4a", 0.1353, 0.8327, 0.0719], ["S", "4a", 0.1482, 0.5465, 0.7431]], "relaxed_in": "PBEsol", "starting_structure": "a measured one from the Crystallography Open Database"}, "values": {"electronic_permittivity": 17.0, "static_permittivity": 33.3, "refractive_index": 4.123, "birefringence": 0.371, "lowest_optical_vibration_at_Γ_in_cm⁻¹": 27, "highest_vibration_at_Γ_without_the_longitudinal_shift_in_cm⁻¹": 355, "highest_vibration_at_Γ_with_the_longitudinal_shift_in_cm⁻¹": 355}, "notes_on_the_results": {"notes": ["Our DFT code calculated the response to a field and the vibrations at Γ by perturbation theory in PBEsol, for the relaxed crystal. The k-mesh may be coarse for the vibrations. It wasn't refined further, since a small error in their forces would change the static permittivity by under 4%.", "Electronic permittivity ε∞, with the ions held: 15.87 along a, 18.97 along b and 16.16 along c, with a mean of 17.00. Well below the gap and above the vibrations, the mean gives a refractive index of 4.123, and the birefringence is 0.371. In PBEsol, whose gaps are usually too narrow, the least direct gap is only 0.80 eV, and spin–orbit coupling is left out, so the index and the figures that follow from it may be far off.", "Born charges in e, as means over directions, with their range over an element's sites: Bi +4.74, Cu +0.63 to +0.70, S −2.30 to −2.18.", "Static permittivity, with the ions free and the cell held: 23.5 along a, 50.1 along b and 26.4 along c, with a mean of 33.3. Of the 16.3 that the ions add to the mean, 4.29 comes from the vibration at 39 cm⁻¹ (kinetic energy 54% Bi and 39% Cu), 2.57 from that at 77 cm⁻¹ (66% Cu and 25% S) and 1.96 from that at 191 cm⁻¹ (67% S and 31% Cu). The polar vibrations' mean frequency, weighted by what each adds and taken over inverse squares, is 58 cm⁻¹.", "Optical vibrations at Γ, without the longitudinal shift, run from 27 to 355 cm⁻¹, and number 81. The lowest one's kinetic energy is 74% Bi and 18% Cu, and the highest one's 78% S and 22% Cu. With the field that a long polar wave brings, the polar vibrations reach 351 cm⁻¹ at most, so the highest frequency is still the 355 of one that isn't polar."], "on_the_method": {"caveats": ["In PBEsol, whose gaps are usually too narrow, the least direct gap is only 0.80 eV, and spin–orbit coupling is left out, so the index and the figures that follow from it may be far off."]}}, "run_times": {"this_calculation": ["Our DFT code, PBEsol DFPT Γ-point phonons, permittivity and Born charges with their ground state (28 atoms, 90 k-points, 90-point k-mesh for the density and further k-points of its own for the field's response): 14 min on 16 vCPUs (Intel Xeon)."]}}